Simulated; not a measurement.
{"formula": "CeHBr2", "space_group": "R3m", "property": "one free layer's structure and bands, and the energy to peel it off the crystal", "method": {"name": "r²SCAN+rVV10, with HSE06 for the gap that is marked so", "program": "dft", "known_error": "Layers with moments or a Hubbard U are all but untested against measurement, and in our tests of r²SCAN+rVV10 on others its exfoliation energies lay within the wide scatter of measurements for three crystals and 35% under the one measurement for a fourth, the gaps of 11 monolayers were on average a fifth narrower than tunnelling spectra give on a substrate (which itself narrows them), and the ionisation energies of three dichalcogenides were within 0.15 eV of the usual values on a substrate, so that with the narrow gaps their affinities came out 0.4 to 0.6 eV too large, while wide-gap BN's ionisation energy was 1.5 eV too small. Those tests were all without HSE06."}, "notes": ["The gap is called direct or indirect in the zone of the layer's magnetic cell.", "X lies along the layer's a, and Y along its b.", "The f electrons may fill other orbitals in each run in HSE06, which isn't checked, so those gaps are less sure.", "The layer's values leave out spin–orbit coupling.", "The free layer keeps the order of spins that it has within the crystal, and no other was tried.", "The shortest contact between the crystal's layers is Br–Br.", "The layer was relaxed with about 14 Å of vacuum between its images, keeping its symmetry, and wasn't tested for distortions or unstable vibrations. Its cell is converged to about 0.3% by its stress, with any steps made between relaxations in fixed cells.", "The space group and the ground state are the bulk crystal's, as are the sizes of the errors in the later notes, though their warnings about the method hold for the layer too.", "The remaining notes are on the crystal's structure and ground state.", "r²SCAN leaves the 4f electron of trivalent Ce at the Fermi level, which can make an insulator a metal. A partly filled 4f shell has several states in r²SCAN, and a calculation can end in one that is up to 0.1 eV per atom above the lowest.", "r²SCAN+rVV10 can choose the wrong magnetic order, or give one to a crystal that really has none."], "caution": "Some of these results are doubtful; see the notes after them.", "structure": {"free_layer": {"layer_group_in_its_standard_setting": "p-6m2", "cell": {"a": 6.994, "b": 8.055, "gamma": 90.0}, "columns": ["element", "x", "y", "height_Å", "moment_within_its_sphere_μB"], "atoms": [["Ce", 0.3333, 0.0, 0.0, 0.93], ["Ce", 0.3333, 0.5, 0.0, -0.93], ["Ce", 0.8333, 0.25, 0.0, 0.93], ["Ce", 0.8333, 0.75, 0.0, -0.93], ["H", 0.0007, 0.0, 0.0, 0.0], ["H", 0.0007, 0.5, 0.0, 0.0], ["H", 0.5007, 0.25, 0.0, 0.0], ["H", 0.5007, 0.75, 0.0, 0.0], ["Br", 0.1683, 0.25, -1.944, 0.0], ["Br", 0.1683, 0.75, -1.944, 0.0], ["Br", 0.6683, 0.0, -1.944, 0.0], ["Br", 0.6683, 0.5, -1.944, 0.0], ["Br", 0.1683, 0.25, 1.944, 0.0], ["Br", 0.1683, 0.75, 1.944, 0.0], ["Br", 0.6683, 0.0, 1.944, 0.0], ["Br", 0.6683, 0.5, 1.944, 0.0]], "relaxed_in": "r²SCAN+rVV10"}, "bulk_crystal": {"cell": {"a": 4.033, "c": 20.999}, "sites": [["Ce", "3a", 0, 0, 0], ["H", "3a", 0, 0, 0.3333], ["Br", "3a", 0, 0, 0.5741], ["Br", "3a", 0, 0, 0.7592]], "relaxed_in": "r²SCAN+rVV10", "starting_structure": "a calculated one from the Open Quantum Materials Database"}}, "values": {"exfoliation_energy_meV_per_Å2": 13.0, "exfoliation_energy_meV_per_atom": 46, "layer_band_gap_eV": 0.95, "layer_gap_is_direct": true, "layer_valence_top_at": "Y", "layer_conduction_bottom_at": "Y", "layer_band_gap_hse06_eV": 4.18, "layer_ionisation_energy_eV": 5.21, "layer_electron_affinity_eV": 4.25, "layer_magnetic_order": "antiferromagnetic", "layer_thickness_between_outermost_nuclei_Å": 3.89, "layer_strain_when_freed_percent": {"least": -0.2, "greatest": 0.1}, "layer_spacing_in_the_crystal_Å": 7.0, "shortest_contact_between_layers_Å": 3.89}, "ground_state": {"method": "r²SCAN+rVV10", "program": "dft", "energy_above_hull_meV_per_atom": 0, "magnetic_order": "antiferromagnetic", "kind_of_order_is_decided_in_this_method": false}, "notes_on_the_results": {"notes": ["Those differ slightly, which adds to the error of any difference between the runs, and can by itself fail a check.", "Where the edges lie is less sure than the gap, since other valleys may come close.", "In HSE06, by the DFT code, at the same positions and without spin–orbit coupling, the layer's gap is 4.18 eV. The crystal's gap in HSE06 is 4.17 eV.", "The cell given is the layer's magnetic one, with 4 times the area of its chemical cell.", "The layer keeps about the crystal's gap, which suggests that its f electrons fill the same orbitals. If they don't, the exfoliation energy may be far off.", "The remaining notes are on the crystal's structure and ground state.", "The magnetic order is undecided, since the states that were compared may fill their orbitals differently.", "Beside the open 4f shell of trivalent Ce, the gap in r²SCAN+rVV10 usually opens at the 4f levels, and one of this size was typically a third of HSE06's in our tests."]}, "run_times": {"this_property": ["r²SCAN+rVV10 single point, 4 runs (16 atoms, spin-polarised): from 2.0 min to 13 min (both of those: 20 k-points, cell with vacuum) on 16 vCPUs (AMD EPYC), summing to 28 min.", "r²SCAN+rVV10 relaxation in a fixed cell, 4 runs (16 atoms, 20 k-points, spin-polarised, cell with vacuum): from 2.4 min (3 steps) to 4.6 min (4 steps) on 16 vCPUs (AMD EPYC), summing to 14 min.", "r²SCAN+rVV10 single point (16 atoms, 120 k-points, spin-polarised): 46 s on 16 vCPUs (AMD EPYC).", "r²SCAN+rVV10 single point with band energies, 2 runs (16 atoms, 20 k-points, spin-polarised, cell with vacuum): 2.8 min (bands at 47 k-points) and 2.9 min (bands at 49 k-points) on 16 vCPUs.", "HSE06 single point with band energies (16 atoms, 9 k-points, bands at 3 k-points, spin-polarised, cell with vacuum): 9.3 min on 32 vCPUs (AMD EPYC).", "HSE06 single point with band energies (16 atoms, 3×3×3 k-mesh, bands at 6 k-points, spin-polarised): 38 min on 16 vCPUs (AMD EPYC).", "Together these used 28 vCPU-hours."]}}